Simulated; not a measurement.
{"formula": "KCuTiSe3", "space_group": "P2_1/m", "property": "refractive index and optical absorption", "method": {"name": "r²SCAN by independent particles, moved to HSE06's gap, without excitons, local fields, phonons or spin–orbit coupling", "program": "dft", "known_error": "In our tests on 54 crystals with direct gaps over 1.2 eV, it missed the refractive index measured below the gap by 3% on average, while Abbe numbers were about a quarter too high, and absorption near the edge was often only half the measured."}, "notes": ["The onsets share the error of HSE06's gap. In our tests on nine compounds of Cu with an early transition metal, HSE06 was usually too wide, by 0.3 eV on average, and in two such oxides of Ag it was within 0.25.", "Coordinates of k are in the reciprocal axes of the conventional cell.", "The remaining notes are on the crystal's structure and ground state.", "r²SCAN puts Cu's and Ag's filled d levels too high, so such a compound's gap is typically 0.6 to 1.1 eV too narrow, and can close."], "caution": "Some of these results are doubtful; see the notes after them.", "values": {"refractive_index_at_long_wavelengths": 3.08, "electronic_permittivity": 9.5, "refractive_index_at_589_nm": 3.23, "refractive_index_at_589_nm_by_polarisation": {"at 15° from a": 2.8, "along b": 3.36, "at 37° from c": 3.54}, "birefringence_at_long_wavelengths": 0.828, "birefringence_at_589_nm": 0.749, "abbe_number": null, "onset_of_direct_absorption_at_1_per_μm_eV": 0.89, "onset_above_band_gap_eV": 0.17, "onset_of_direct_absorption_at_10_per_μm_eV": 1.69, "direct_absorption_at_589_nm_per_μm": 27, "efficiency_of_an_ideal_solar_cell_0.5_μm_thick_by_direct_absorption_percent": 20.9}, "structure": {"cell": {"a": 8.529, "b": 3.775, "c": 9.456, "beta": 112.44}, "sites": [["K", "2e", 0.2319, 0.25, 0.2593], ["Cu", "2e", 0.0807, 0.25, 0.6006], ["Ti", "2e", 0.6903, 0.25, 0.1653], ["Se", "2e", 0.116, 0.25, 0.8629], ["Se", "2e", 0.5322, 0.25, 0.8623], ["Se", "2e", 0.7659, 0.25, 0.4478]], "relaxed_in": "r²SCAN", "starting_structure": "a calculated one from the Alexandria database"}, "ground_state": {"method": "r²SCAN", "program": "dft", "energy_above_hull_meV_per_atom": 6, "magnetic_order": "none"}, "notes_on_the_results": {"notes": ["Every transition is moved up by 0.55 eV, which makes the least direct gap 0.81 eV, as in HSE06. The band gap in HSE06 is 0.72 eV, and without phonons nothing is absorbed between the two.", "The transition across r²SCAN's least direct gap, at a point near k = (0.01, 0, −0.08), is forbidden or nearly so: its Kane energy 2|p|²/m is under 0.01 eV. The first transition at that point whose mean Kane energy is 1 eV or more lies 2.06 eV higher.", "Some polarisation reaches 1 per μm at 0.85 eV, and at 1.65 eV all of them do, a spread of 0.80 eV. The first polarisation lies along b and the last at 24° from a, 90° apart.", "Up to 8 eV, the mean ε₂, smoothed by 0.1 eV, has peaks of 8.5 at 2.8 eV, 8.5 at 3.9 eV, 6.4 at 5.5 eV and 5.3 at 6.5 eV.", "Light of 589 nm lies above the direct gap, so the index there is the real part of a complex one, which we haven't tested and which can change fast with the wavelength. The mean index doesn't rise from 656 nm to 486, where it is 3.71 and 2.85, so it has no Abbe number.", "Sunlight (AM1.5G) offers 59.6 mA/cm² above the band gap of 0.72 eV, of which a film 500 nm thick on a mirror, with no reflection at its front, absorbs 51.6 by direct transitions. With only the radiative loss of a perfect absorber with that gap, a film's efficiency would be 20.9%. That is as uncertain as the absorption near the edge.", "The shift exceeds the gap that it corrects, so the strength of the absorption near the edge is uncertain."]}, "run_times": {"this_property": ["HSE06 single point with band energies, 2 runs (12 atoms, 70 k-points): 20 s (bands at 3 k-points) and 37 s (bands at 13 k-points) on 16 vCPUs (AMD EPYC).", "HSE06 single point (12 atoms, 70 k-points): 31 s on 16 vCPUs (AMD EPYC).", "r²SCAN single point with independent-particle optics (12 atoms, 120 k-points, 60-point k-mesh for the optics, 151 bands, k·p interpolation between the k-points): 3.4 min on 4 vCPUs (Intel Xeon).", "r²SCAN single point with independent-particle optics (12 atoms, 120 k-points, 1 k-point for the optics, 26 empty bands): 85 s on 4 vCPUs (Intel Xeon).", "Together these used 43 vCPU-minutes."]}}